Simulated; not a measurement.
{"formula": "Sc3Pd4Ge4", "space_group": "Immm", "property": "Bader charges", "method": {"name": "r²SCAN, with Bader's analysis of the density", "program": "our DFT code", "known_error": "In our tests on over 100 crystals, our DFT code's and VASP's mean charges of an element differed by 0.01 e in the median, and by about 0.3 e at most, in perchlorates, where our DFT code's match a calculation with all the electrons."}, "notes": ["Sites are numbered by element in the order of the structure's list, and are given only where an element's atoms differ by 0.05 e or more.", "A Bader charge is not an oxidation state: in a salt it's usually smaller, and in an alloy it also counts how the atoms share the space.", "Our own script averages the atoms' charges, and gives any maximum of the density on a bond between two like atoms of a non-metal or metalloid to those atoms.", "Electrons between the atoms, as in an electride, count as an atom's unless the density has a maximum there."], "values": {"mean_charges_e": {"Sc": 1.61, "Pd": -0.72, "Ge": -0.49}, "charges_of_unlike_sites_e": {"Ge1": -0.92, "Ge2": -0.05}, "mean_basin_volumes_Å3": {"Sc": 11.6, "Pd": 19.2, "Ge": 19.2}}, "structure": {"cell": {"a": 4.007, "b": 6.991, "c": 13.428}, "sites": [["Sc", "2a", 0, 0, 0], ["Sc", "4j", 0.5, 0, 0.3769], ["Pd", "8l", 0, 0.2983, 0.3255], ["Ge", "4h", 0, 0.1865, 0.5], ["Ge", "4i", 0, 0, 0.22]], "relaxed_in": "r²SCAN", "starting_structure": "a calculated one from the Alexandria database"}, "ground_state": {"method": "r²SCAN", "program": "our DFT code", "energy_above_hull_meV_per_atom": 9, "magnetic_order": "none"}, "run_times": {"this_property": ["Our DFT code, r²SCAN single point with Bader charges (11 atoms, 480 k-points): 42 s on 4 vCPUs (AMD EPYC)."]}}